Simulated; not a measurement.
{"formula": "Sr2AuSi2", "space_group": "C2/m", "property": "relaxed structure and formation energy", "method": {"name": "r²SCAN", "program": "our DFT code", "known_error": "On alloys and other crystals with few anions or none in our tests, it missed measured formation enthalpies by 0.05 eV per atom and volumes by 1.5% on average. Its competing phases and elements may have used any of our builds. Put on one zero, their energies agreed within 0.13 meV per atom in nine of ten, but about one magnetic run in fifty ended in another state."}, "notes": ["The values with spin–orbit coupling rest on a further run, with no atom moved. All the others leave it out. In our tests on six compounds, our DFT code and VASP differed by 0.01 eV per atom on average in the coupling's effect on the formation energy.", "The hull is built from a list of measured and predicted phases of these elements, in the same method. Most of those were relaxed by a learned potential and then loosely by DFT, which in a few left the potential's cell as it was.", "In our tests the cohesive energies of 22 transition metals missed by 0.4 eV per atom on average, and a compound carries its elements' errors in proportion.", "The states at the Fermi level are averaged over about 0.1 eV.", "A label such as Sr1 counts that element's sites, in the structure's order.", "The formation energy is relative to fcc Sr (ferromagnetic in r²SCAN, unlike the real metal; the moments lower that metal by about 8 meV per Sr atom), fcc Au and diamond Si.", "Our list of phases has no other structure of this formula, so none was compared."], "caution": "Some of these results are doubtful; see the notes after them.", "structure": {"cell": {"a": 11.566, "b": 4.448, "c": 12.009, "beta": 123.55}, "sites": [["Sr", "4i", 0.0647, 0, 0.3475], ["Sr", "4i", 0.2029, 0, 0.0986], ["Au", "4i", 0.2387, 0, 0.6828], ["Si", "4i", 0.3821, 0, 0.4156], ["Si", "4i", 0.5053, 0, 0.1043]], "relaxed_in": "r²SCAN", "before_relaxation": {"source": "a guess, made by putting other elements into a known structure and scaling its cell", "space_group": "C2/m", "cell": {"a": 11.04, "b": 4.578, "c": 11.063, "beta": 119.26}, "sites": [["Sr", "4i", 0.0237, 0, 0.3295], ["Sr", "4i", 0.1928, 0, 0.1056], ["Au", "4i", 0.2623, 0, 0.6609], ["Si", "4i", 0.3719, 0, 0.441], ["Si", "4i", 0.4881, 0, 0.107]]}}, "values": {"formation_energy_eV_per_atom": -0.64, "energy_above_hull_meV_per_atom": 49, "cohesive_energy_eV_per_atom": 3.91, "band_gap_eV": 0.0, "states_at_fermi_level_per_eV_per_atom": 0.42, "unenhanced_sommerfeld_coefficient_mJ_per_K2_per_mol_of_atoms": 1.0, "density_g_per_cm3": 5.53, "volume_Å3_per_atom": 25.74, "magnetic_order": "none", "formation_energy_with_spin_orbit_eV_per_atom": -0.653, "band_gap_with_spin_orbit_eV": 0.0, "states_at_fermi_level_with_spin_orbit_per_eV_per_atom": 0.42, "dimensions_of_bonding": 3, "is_polar": false, "nearest_neighbours_Å": {"Si–Si": 2.33, "Au–Si": 2.54, "Sr–Si": 3.17}, "neighbours": {"Sr1": "7 Si at 3.29 to 3.46 Å and 4 Au (1 at 3.32, 2 at 3.34 and 1 at 3.36 Å)", "Sr2": "6 Si at 3.17 to 3.46 Å, 2 Au at 3.21 Å and 3 Sr (2 at 3.82 and 1 at 3.92 Å)", "Au": "3 Si (2 at 2.54 and 1 at 2.63 Å) and 6 Sr at 3.21 to 3.36 Å", "Si1": "1 Si at 2.33 Å, 2 Au at 2.54 Å and 6 Sr at 3.17 to 3.46 Å", "Si2": "1 Si at 2.44 Å, 1 Au at 2.63 Å (Si–Si–Au 113°) and 7 Sr at 3.19 to 3.46 Å"}, "lowest_mixture_of_other_formulas": [{"formula": "Sr2AuSi3", "space_group": "Fmmm", "share_of_atoms": 0.6, "formation_energy_eV_per_atom": -0.692, "structure_is_from": "OQMD"}, {"formula": "SrAu", "space_group": "P2_1/m", "share_of_atoms": 0.2, "formation_energy_eV_per_atom": -0.822, "structure_is_from": "the Materials Project"}, {"formula": "SrSi", "space_group": "Cmcm", "share_of_atoms": 0.2, "formation_energy_eV_per_atom": -0.547, "structure_is_from": "the Materials Project"}], "energy_above_that_mixture_meV_per_atom": 49}, "notes_on_the_results": {"notes": ["DFT reaches this structure both by itself and after a learned potential has taken the relaxation's first steps. No distortion of lower symmetry was looked for, except any that an order of spins or orbitals brings, so the crystal may be unstable against one.", "The crystal's relaxation moved far from the starting structure.", "No lower state came from starting with parallel or opposed spins."]}, "run_times": {"relaxation_and_ground_state": ["The learned potential PET-MAD, first guess at the structure, which DFT may not use (10 atoms): 10 s on 4 vCPUs (AMD EPYC).", "Our DFT code, r²SCAN single point, 4 runs (10 atoms): from 11 s (128 k-points, light settings) to 17 s (40 k-points, spin-polarised) on 4 vCPUs (AMD EPYC), summing to 58 s.", "Our DFT code, r²SCAN single point, 8 runs: from 6 s (10 atoms, 128 k-points, spin-polarised, light settings) to 39 s (20 atoms, 96 k-points, spin-polarised, light settings) on 16 vCPUs (AMD EPYC), summing to 1.8 min.", "Our DFT code, r²SCAN relaxation, 3 runs (10 atoms): from 9 s (180 k-points, 5 steps) to 10 s (64 k-points, 5 steps) on 16 vCPUs (AMD EPYC), summing to 29 s.", "Our DFT code, r²SCAN single point with band energies (10 atoms, 200 k-points, bands at 278 k-points): 15 s on 16 vCPUs (AMD EPYC).", "Our DFT code, r²SCAN single point with density of states (10 atoms, 100 k-points, 800-point k-mesh for the density of states): 17 s on 16 vCPUs (AMD EPYC).", "Our DFT code, r²SCAN+SOC single point with density of states (10 atoms, 100 k-points, 800-point k-mesh for the density of states): 47 s on 16 vCPUs (AMD EPYC).", "Together these used 63 vCPU-minutes."]}}